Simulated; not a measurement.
{"fragment": "Co(acac)2", "formula": "CoC10H14O4", "covered_by": "Co*, 9 in the cell, or 6.1 a nm²", "abbreviations": {"acac": "acetylacetonate, C5H7O2"}, "face": "CoSi₂(111)", "about": "Part of a network of reactions for the thermal atomic layer deposition of CoSi2 on itself. The slab was cut from the crystal at rev-vdW-DF2's lattice (a = 5.349 Å), and is 10.7 Å thick, with its lowest 50% of atoms held and Si outermost. In rev-vdW-DF2 it had the lowest surface energy of 18 endings of 9 low-index faces that aren't polar, each in its smallest cell, at chemical potentials midway between those of the film's equilibria with its two neighbouring solids. In rev-vdW-DF2's tests of this slab with Cl, CO and an adatom, a finer k-mesh than the energies' moved an energy of adsorption by up to 0.02 eV (1.6%), a wider cell (where the site was the same) by 0.01 eV (1.2%), and more held layers by 0.09 eV (7.5%), where the percentages are of those energies' mean size.", "method": "Plane-wave PAW DFT in our DFT code. rev-vdW-DF2 made the structures and vibrations, from starts that learned potentials proposed, and r²SCAN+rVV10, optB88-vdW and RPBE are single points on those structures. optB88-vdW is close kin to rev-vdW-DF2, so their agreement shows little. RPBE has no dispersion, so it binds large fragments too weakly, to the slab and to each other. A star marks what is adsorbed. Energies are electronic, with no zero-point energy unless they say so. PET-MAD ran with D3 dispersion. The slab is Co48Si96, with its lowest 72 atoms held, in a cell of 1.49 nm² by 30 Å, with a dipole correction. Its k-mesh is 2×2 shifted for structures and 3×3 shifted for energies, which are extrapolated from a Gaussian smearing of 0.2 eV. Each energy had a search for lower electronic states. rev-vdW-DF2's also tested for a magnet, and the other methods have spin only where it found one. But r²SCAN+rVV10, which favours magnets, was tried with spin on this layer in any case. In a bond or a structure the slab's atoms are marked (s) and the layer's (l), and z is from the slab's highest atom under the layer alone. Atoms count as bonded within 1.22 times the sum of their covalent radii plus 0.1 Å, and hollows of different stacking aren't told apart. Wavenumbers are with the slab held still, so by the reduced mass the stretch of a bond to one of its atoms is too low, by up to about half where that atom is much the lighter. The layer is held still too, so the stretch of a heavy atom's bond to one of its light atoms can be several times too low. The layer serves as the surface. Its atoms stay near their places in the lowest arrangement found in which all touch the slab, and none of the slab's moves by over about 1.8 Å. Each energy is taken against that layer alone. Whatever the equation names is added to the whole layer. Whether such a layer would form, or last at a process's temperature, isn't tested here.", "the_layer_alone_in_rev-vdW-DF2": {"copies_by_their_bonds": {"Co to 3 Co and 4 Si": 9}}, "known_errors": ["Against 9 binding energies of H, O and small molecules on Ru, Rh and Ir, derived from measurements, the mean absolute error was 0.33 eV (29% of the mean size) in rev-vdW-DF2, 0.49 (43%) in r²SCAN+rVV10, 0.33 (29%) in optB88-vdW and 0.29 (25%) in RPBE. In rev-vdW-DF2, all of them were too strong. RPBE's error is mostly that of NH₃ and two alkanes, which it binds too weakly or not at all. In rev-vdW-DF2, 7 differences between them of over 0.2 eV (0.61 on average) were 25% off, and 100% had the right sign. So rev-vdW-DF2 missed our pass mark (0.2 eV and 25%, with differences under 50% off and 85% right in sign). Trends between faces are barely tested. No measured case had a halogen, a precursor or a large ligand, or was on Mo or a compound.", "In all 26 whole reactions that were checked against tabulated enthalpies (of metal halides, carbonyls and RuO₄), all four methods put the way from the gaseous precursor to the film too far uphill, by a mean 1.6 to 1.9 eV a molecule (47% to 57% of the mean size). Their spread doesn't show this error, and how it's shared among the steps is unknown.", "That check is of clean faces. Among spectators only two values were checked, water's binding among O on Ru and CO's barrier to burning among O on Rh (with 0.44 of a layer, against the measured 0.5), and the mean absolute error was 0.18 eV (20% of the mean size) in rev-vdW-DF2, 0.33 (37%) in r²SCAN+rVV10, 0.18 (21%) in optB88-vdW and 0.27 (30%) in RPBE. These are too few for a pass.", "A lower arrangement may exist. A fragment that is no step's reactant has seldom had such a start.", "Of 161 random states and tops on covered faces, a search twice as long from another seed found one lower by over 0.1 eV for 29 (18%), by 1.12 eV at most, and only a higher one for 25. It found one for 1 of the 2 that had none.", "In 14 random cases with no spin in the narrower cells, VASP's r²SCAN+rVV10 gave the saddles' heights over their two ends within 0.008 eV of this program's on average (1.0% of their mean size), and 0.04 eV at worst."], "search": "The learned potential PET-MAD relaxed 112 starts, and then 96 changes to the lowest. The starts brought the free molecule down onto the layer, and as that could bond its centre to the surface, 72 more were docked. Another learned potential relaxed the lowest again, with more starts. DFT relaxed 4 of the proposed structures.", "reaction": "Co(acac)2(g) → Co(acac)2*", "its_energy_eV": {"covered": {"rev-vdW-DF2": -3.21, "r²SCAN+rVV10": -3.38, "optB88-vdW": -3.31, "RPBE": -0.34, "range": "3.04 eV, 119% of their mean size (0.17 eV without RPBE)", "signs": "agree"}, "clean": {"rev-vdW-DF2": -1.98, "r²SCAN+rVV10": -2.17, "optB88-vdW": -1.99, "RPBE": 0.68}}, "rise_from_the_clean_face_eV": {"rev-vdW-DF2": -1.23, "r²SCAN+rVV10": -1.21, "optB88-vdW": -1.32, "RPBE": -1.02, "range": "0.30 eV, 25% of their mean size (0.11 eV without RPBE)", "signs": "agree"}, "in_rev-vdW-DF2": {"bonded": "Co to 2 Co and 1 Si; C to 1 Co (×2); O to 1 Co (×2)", "bonded_on_the_clean_face": "Co to 1 Si; C to 1 Si (×2); O to 1 Co and 1 Si", "bonds_to_the_slab_Å": {"Co1–Si(s)": [2.52], "Co1–Co(l)": [2.63, 2.65], "C6–Co(l)": [2.15], "O7–Co(l)": [1.95], "C8–Co(l)": [2.08], "O15–Co(l)": [2.01]}, "own_bonds_Å": {"C2–C6": 1.51, "Co1–O7": 1.89, "C6–O7": 1.38, "C6–C8": 1.44, "C8–C10": 1.41, "C10–C11": 1.5, "Co1–O15": 1.91, "C10–O15": 1.32, "C16–C20": 1.5, "Co1–O21": 1.85, "C20–O21": 1.28, "C20–C22": 1.4, "C22–C24": 1.4, "C24–C25": 1.5, "Co1–O29": 1.86, "C24–O29": 1.29}, "bader_charge_e": -0.61, "bader_charges_e": {"Co1": 0.96, "C2": 0.03, "C6": 0.43, "O7": -1.04, "C8": -0.12, "C10": 0.63, "C11": 0.02, "O15": -1.1, "C16": 0.01, "C20": 0.73, "O21": -1.08, "C22": -0.05, "C24": 0.72, "C25": 0.01, "O29": -1.08}, "work_function_eV": {"the_layer_alone": 4.77, "with_it": 3.99}, "moment_of_the_cell_μB": 1.73, "wavenumbers_cm-1": "42 63 72 83 96 112 125 129 134 142 174 178 180 196 207 231 235 238 256 272 295 298 342 352 371 401 434 444 461 476 523 547 565 635 647 661 675 769 784 844 895 933 935 972 975 992 995 999 1002 1011 1015 1091 1170 1202 1255 1266 1319 1330 1333 1345 1351 1357 1378 1394 1402 1404 1408 1421 1423 1432 1470 1496 1510 2718 2875 2919 2922 2967 2972 2972 2979 3026 3031 3036 3051 3070 3111", "structure_Å": "Co1 0.00 0.00 2.17; C2 3.45 2.30 2.62; H3 3.18 3.19 2.02; H4 3.13 2.49 3.66; H5 4.54 2.16 2.58; C6 2.73 1.07 2.10; O7 1.37 1.30 2.01; C8 3.24 -0.22 2.45; H9 4.23 -0.27 2.90; C10 2.50 -1.42 2.43; C11 3.12 -2.73 2.79; H12 4.22 -2.67 2.80; H13 2.81 -3.51 2.08; H14 2.76 -3.04 3.78; O15 1.20 -1.48 2.18; C16 -3.30 -2.26 3.27; H17 -4.38 -2.07 3.20; H18 -3.06 -2.58 4.30; H19 -3.02 -3.09 2.60; C20 -2.50 -1.04 2.93; O21 -1.25 -1.26 2.70; C22 -3.08 0.24 2.93; H23 -4.16 0.32 3.09; C24 -2.32 1.41 2.89; C25 -2.95 2.75 3.16; H26 -2.50 3.20 4.06; H27 -2.70 3.45 2.32; H28 -4.03 2.69 3.27; O29 -1.05 1.45 2.67; Si(s) -0.72 0.02 -0.24; Co(l) 0.52 -1.80 0.32; Co(l) 0.52 1.84 0.35; Co(l) 3.61 0.07 0.42"}, "notes": ["Each method takes the free molecule at its own lowest spin, with 1 unpaired electron in rev-vdW-DF2, but 3 in r²SCAN+rVV10. On the surface they all began from rev-vdW-DF2's spin, so one that favours another may bind it too weakly, by up to several tenths of an eV."], "doubts": ["Some of these results are doubtful; see the notes after them."], "notes_on_the_results": {"doubts": ["Co(acac)2* has a moment in r²SCAN+rVV10 that differs from rev-vdW-DF2's by over 2 μB, so that energy may include the slab's own magnetism.", "The layer alone has a moment in r²SCAN+rVV10 that differs from rev-vdW-DF2's by over 2 μB, so that energy may include the slab's own magnetism."]}, "run_times": ["a search for a fragment's layers with the learned potential PET-MAD (179 atoms): 6,278 s on 16 vCPUs (AMD EPYC).", "anneals by molecular dynamics, and relaxations with a learned potential, and not DFT (153 atoms): 101 s on one shared H100.", "relaxations with a learned potential, and not DFT, 2 runs (153 to 182 atoms): 1 to 41 s each on one shared H100.", "rev-vdW-DF2 relaxation of a slab in our DFT code, 8 runs (153 to 182 atoms): 255 to 1,999 s each on 16 vCPUs (AMD EPYC, Intel Xeon).", "rev-vdW-DF2 single point on a slab in our DFT code, with a search for lower electronic states, 3 runs (153 atoms): 82 to 1,539 s each on 16 vCPUs (AMD EPYC, Intel Xeon).", "a search for a fragment's poses with the learned potential PET-MAD (182 atoms): 4,289 s on 16 vCPUs (AMD EPYC).", "r²SCAN+rVV10 single point on a slab in our DFT code, with a search for lower electronic states (153 atoms): 297 s on 16 vCPUs (AMD EPYC).", "optB88-vdW single point on a slab in our DFT code, with a search for lower electronic states (153 atoms): 361 s on 16 vCPUs (Intel Xeon).", "RPBE single point on a slab in our DFT code, with a search for lower electronic states (153 atoms): 279 s on 16 vCPUs (Intel Xeon).", "r²SCAN+rVV10 single point on a slab in our DFT code, with a search for lower electronic states, 2 runs (153 to 182 atoms): 686 to 4,472 s each on 32 vCPUs (AMD EPYC).", "rev-vdW-DF2 single point on a slab in our DFT code, with a search for lower electronic states (182 atoms): 638 s on 32 vCPUs (AMD EPYC).", "rev-vdW-DF2 force constants of an adsorbate by finite differences in our DFT code, 5 runs (182 atoms): 1,712 to 2,766 s each on 16 vCPUs (AMD EPYC, Intel Xeon).", "optB88-vdW single point on a slab in our DFT code, with a search for lower electronic states (182 atoms): 373 s on 32 vCPUs (AMD EPYC).", "RPBE single point on a slab in our DFT code, with a search for lower electronic states (182 atoms): 554 s on 32 vCPUs (AMD EPYC)."]}